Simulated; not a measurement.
{"formula": "Ca2Pt3AuSi4", "space_group": "P-4m2", "property": "orbital make-up of the electronic states", "method": {"name": "r²SCAN, with Löwdin's projections of the states", "program": "our DFT code", "known_error": "In our tests on 61 crystals, our DFT code and VASP agreed within 0.05 eV on a centre and 1 point on a share nine times in ten, but another choice of orbitals often changes a share by 10 to 60% of itself, and typically moves a centre by 0.1 eV, or by 0.3 for an early metal's d and 0.7 for a metal's p."}, "notes": ["Our DFT code projects the states on free atoms' orbitals, made orthogonal by Löwdin's method, and our own script averages over energy, so counts and shares are approximate.", "A shell's centre is the mean energy of the middle 80% of its filled states, over all its element's atoms, and its marks are the means around their 10% and 90% points. Its count includes its share of the bonds, so a formally empty shell has one too.", "Energies are from the Fermi level, and states are counted down to −12 eV, or −17 for Si 3p. A shell may have gaps between its marks, so its centre is a mean and needn't be a level. Weight in a distant band can pull a mark far out, and the centre too.", "Densities of states are of both spins, and are converged to about 5%, except beside narrow peaks and in dips. Those at the Fermi level are averaged over about 0.1 eV, so beside a steep edge they take in its tail.", "The rest of the states lies in shells that aren't named, such as most elements' outer s, or in no orbital, as between the atoms. Most metals' empty p shells aren't projected on, so their neighbours' counts and shares take in part of that weight.", "The empty d shell of Ca is projected on for the shares, and not for the counts.", "The d shell of Ca is wide enough to take in part of the neighbours' states, so its weight at the Fermi level can be too high.", "These states are calculated without spin–orbit coupling, which would split Au 5d and Pt 5d."], "values": {"filled_shells": {"Pt 5d": {"electrons_per_atom": 9.0, "centre_eV": -4.35, "lower_mark_eV": -6.5, "upper_mark_eV": -2.2}, "Au 5d": {"electrons_per_atom": 9.6, "centre_eV": -5.78, "lower_mark_eV": -7.2, "upper_mark_eV": -3.5}, "Si 3p": {"electrons_per_atom": 3.1, "centre_eV": -3.95, "lower_mark_eV": -7.3, "upper_mark_eV": -0.6}}, "states_at_the_fermi_level_per_eV_per_atom": 0.36, "mean_states_per_eV_per_atom_in_ranges_from_the_fermi_level": {"−1.5 to 0 eV": 0.45, "−0.3 to 0 eV": 0.37, "0 to 0.3 eV": 0.36, "0 to 1.5 eV": 0.32}, "shares_at_the_fermi_level_percent": {"Si 3p": 44, "Pt 5d": 20, "Ca 3d": 18, "Au 5d": 4, "the rest": 14}, "states_at_the_fermi_level_per_eV_per_atom_of_its_element": {"Ca 3d": 0.33, "Pt 5d": 0.24, "Au 5d": 0.14, "Si 3p": 0.4}}, "structure": {"cell": {"a": 4.239, "c": 9.889}, "sites": [["Ca", "2g", 0, 0.5, 0.2551], ["Pt", "1a", 0, 0, 0], ["Pt", "2g", 0, 0.5, 0.6221], ["Au", "1b", 0.5, 0.5, 0], ["Si", "1c", 0.5, 0.5, 0.5], ["Si", "1d", 0, 0, 0.5], ["Si", "2g", 0, 0.5, 0.8644]], "relaxed_in": "r²SCAN", "starting_structure": "a calculated one from the Alexandria database"}, "ground_state": {"method": "r²SCAN", "program": "our DFT code", "energy_above_hull_meV_per_atom": 6, "magnetic_order": "none"}, "notes_on_the_results": {"notes": ["Within 1.5 eV of the Fermi level the density of states, per eV and atom and averaged over about 0.1 eV, is highest (0.57) at −0.95 eV. It stays above half of that from −2.58 to +0.83 eV, which reaches beyond those 1.5 eV. Within 1.5 eV of the Fermi level it is lowest (0.24) at the upper end of that range."]}, "run_times": {"this_property": ["Our DFT code, r²SCAN single point with density of states, 2 runs (10 atoms, 324 k-points, 1,792-point k-mesh for the density of states): 27 to 28 s each on 16 vCPUs (AMD EPYC).", "Of these, the runs added for the analysis of the shells (methods run: r²SCAN) used 7.2 vCPU-minutes.", "Of these, the runs added for the analysis of the Fermi level (methods run: r²SCAN) used 7.5 vCPU-minutes.", "A calculation may also rest on runs that weren't added for it."]}}